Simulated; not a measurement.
{"formula": "Sc2Rh5Si", "space_group": "Pbam", "property": "plasma frequency and Fermi velocity", "method": {"name": "r²SCAN", "program": "The DFT code and BoltzTraP2 26.3.1", "known_error": "In our tests on 28 metals, its plasma frequencies missed the measured ones by 13% in the median and were mostly too high, most of all in the magnets Fe and FeSn, at 1.7 and 2.6 times the measured."}, "notes": ["BoltzTraP2 interpolated the bands from 2699 irreducible k-points. The sums over the Fermi surface are at 300 K, without spin–orbit coupling. The plasma frequency is Drude's, unscreened. All electrons are taken to have one mean free path λ, which isn't calculated. Correlations that make electrons heavier are left out."], "values": {"plasma_frequency_eV": 3.31, "rms_fermi_velocity_1e5_m_per_s": 3.51, "resistivity_times_mean_free_path_1e-16_ohm_m2": 16.8, "lowest_plasma_frequency_eV": 2.73, "highest_plasma_frequency_eV": 3.62, "resistivity_times_mean_free_path_along_best_axis_1e-16_ohm_m2": 13.7, "resistivity_times_mean_free_path_along_worst_axis_1e-16_ohm_m2": 25.2}, "structure": {"cell": {"a": 5.423, "b": 10.603, "c": 4.032}, "sites": [["Sc", "4g", 0.1678, 0.1403, 0], ["Rh", "2b", 0, 0, 0.5], ["Rh", "4g", 0.1734, 0.3969, 0], ["Rh", "4h", 0.0808, 0.7384, 0.5], ["Si", "2d", 0, 0.5, 0.5]], "relaxed_in": "r²SCAN", "starting_structure": "a calculated one from the Alexandria database"}, "ground_state": {"method": "r²SCAN", "program": "dft", "energy_above_hull_meV_per_atom": 0, "magnetic_order": "none"}, "notes_on_the_results": {"notes": ["The plasma frequency is 3.62 eV along a, 3.51 along c and 2.73 along b, with a root mean square of 3.31. On their own k-mesh, these sums have 0.49 states per eV and atom at the Fermi level.", "The resistivity times λ is 13.7 × 10⁻¹⁶ Ω m² along c, 15.1 along a and 25.2 along b, with a harmonic mean of 16.8."]}, "run_times": {"this_property": ["r²SCAN single point with band energies, 13 runs (16 atoms, 192 k-points): from 13 s (bands at 64 k-points) to 50 s (bands at 675 k-points) on 16 vCPUs (AMD EPYC), summing to 7.0 min.", "BoltzTraP2, band interpolation and Boltzmann transport, 5 runs (16 atoms, 8 bands): from 5 s (64 irreducible k-points) to 56 s (2,699 irreducible k-points) on 4 vCPUs (Intel Xeon), summing to 82 s.", "Together these used 2.0 vCPU-hours."]}}